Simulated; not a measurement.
{"formula": "La2Ni2SbAs", "space_group": "P-6m2", "property": "relaxed structure and formation energy", "method": {"name": "r²SCAN", "program": "dft", "known_error": "On compounds other than oxides and halides in our tests, it missed measured formation enthalpies by 0.06 eV per atom and volumes by 1.6% on average. Its competing phases and elements may have used any of our builds. Put on one zero, their energies agreed within 0.13 meV per atom in nine of ten, but about one magnetic run in fifty ended in another state."}, "notes": ["A learned potential took the relaxation's first steps, and DFT finished it. No distortion of lower symmetry was looked for, except any that an order of spins or orbitals brings, so the crystal may be unstable against one.", "The values with spin–orbit coupling rest on a further run, with no atom moved. All the others leave it out.", "The hull is built from a list of measured and predicted phases of these elements, in the same method. Most of those were relaxed by a learned potential and then loosely by DFT, which in a few left the potential's cell as it was.", "In our tests the cohesive energies of 22 transition metals missed by 0.4 eV per atom on average, and a compound carries its elements' errors in proportion.", "The states at the Fermi level are averaged over about 0.1 eV.", "A label such as Ni1 counts that element's sites, in the structure's order.", "Our list of phases has no other structure of this formula, so none was compared."], "structure": {"cell": {"a": 4.272, "c": 8.443}, "sites": [["La", "2g", 0, 0, 0.2369], ["Ni", "1c", "1/3", "2/3", 0], ["Ni", "1f", "2/3", "1/3", 0.5], ["Sb", "1d", "1/3", "2/3", 0.5], ["As", "1e", "2/3", "1/3", 0]], "relaxed_in": "r²SCAN", "before_relaxation": {"source": "a calculated one from the Open Quantum Materials Database", "space_group": "P-6m2", "cell": {"a": 4.297, "c": 8.317}, "sites": [["La", "2g", 0, 0, 0.2378], ["Ni", "1c", "1/3", "2/3", 0], ["Ni", "1f", "2/3", "1/3", 0.5], ["Sb", "1d", "1/3", "2/3", 0.5], ["As", "1e", "2/3", "1/3", 0]]}}, "values": {"formation_energy_eV_per_atom": -1.053, "energy_above_hull_meV_per_atom": 71, "cohesive_energy_eV_per_atom": 4.82, "band_gap_eV": 0.0, "states_at_fermi_level_per_eV_per_atom": 0.38, "unenhanced_sommerfeld_coefficient_mJ_per_K2_per_mol_of_atoms": 0.9, "density_g_per_cm3": 7.36, "volume_Å3_per_atom": 22.24, "magnetic_order": "none", "formation_energy_with_spin_orbit_eV_per_atom": -1.054, "band_gap_with_spin_orbit_eV": 0.0, "states_at_fermi_level_with_spin_orbit_per_eV_per_atom": 0.38, "dimensions_of_bonding": 3, "is_polar": false, "nearest_neighbours_Å": {"Ni–As": 2.47, "Ni–Sb": 2.47, "La–Ni": 3.18}, "neighbours": {"La": "6 Ni (3 at 3.18 and 3 at 3.32 Å), 3 As at 3.18 Å, 3 Sb at 3.32 Å and 1 La at 4.00 Å", "Ni1": "3 As at 2.47 Å and 6 La at 3.18 Å [NiAs₃ trigonal plane]", "Ni2": "3 Sb at 2.47 Å and 6 La at 3.32 Å", "Sb": "3 Ni at 2.47 Å and 6 La at 3.32 Å", "As": "3 Ni at 2.47 Å and 6 La at 3.18 Å"}, "lowest_mixture_of_other_formulas": [{"formula": "LaAs", "space_group": "Fm-3m", "share_of_atoms": 0.333, "formation_energy_eV_per_atom": -1.838, "structure_is_from": "the Materials Project"}, {"formula": "LaSb", "space_group": "Fm-3m", "share_of_atoms": 0.333, "formation_energy_eV_per_atom": -1.534, "structure_is_from": "the Materials Project"}, {"formula": "Ni", "share_of_atoms": 0.333}], "energy_above_that_mixture_meV_per_atom": 71}, "notes_on_the_results": {"notes": ["Through its 3 As, La shares a face with 1 La, edges with 3 Ni, and corners with 12 La (La–As–La 85 to 134°) and 3 Ni. Through its 3 As, Ni1 shares edges with 6 La, and corners with 6 La and 6 Ni (Ni–As–Ni 120°). That count leaves out Sb.", "The formation energy is relative to double hcp La, ferromagnetic fcc Ni, rhombohedral Sb and black As (not its usual form).", "No lower state came from starting with parallel or opposed spins."]}, "run_times": {"relaxation_and_ground_state": ["The learned potential PET-OMat, first guess at the structure, which DFT may not use (6 atoms): 8 s on 4 vCPUs (Intel Xeon).", "r²SCAN single point, 9 runs: from 9 s (6 atoms, 320 k-points, light settings) to 31 s (12 atoms, 192 k-points, spin-polarised, light settings) on 4 vCPUs (AMD EPYC), summing to 2.5 min.", "r²SCAN single point, 2 runs (12 atoms, spin-polarised, light settings): 20 s (160 k-points) and 21 s (256 k-points) on 16 vCPUs (AMD EPYC).", "r²SCAN relaxation (6 atoms, 405 k-points, 5 steps): 17 s on 4 vCPUs (AMD EPYC).", "r²SCAN relaxation (6 atoms, 864 k-points, 4 steps): 14 s on 16 vCPUs (AMD EPYC).", "r²SCAN single point with band energies (6 atoms, 405 k-points, bands at 147 k-points): 30 s on 4 vCPUs (AMD EPYC).", "r²SCAN single point with density of states (6 atoms, 196 k-points, 1,568-point k-mesh for the density of states): 21 s on 4 vCPUs (AMD EPYC).", "r²SCAN+SOC single point with density of states (6 atoms, 196 k-points, 1,568-point k-mesh for the density of states): 20 s on 16 vCPUs (AMD EPYC).", "Together these used 35 vCPU-minutes."]}}